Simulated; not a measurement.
{"formula": "ZnTiO3", "space_group": "R-3", "property": "point defect", "of": {"defect": "interstitial Ti"}, "method": {"name": "DD-RSH-CAM supercell at one k-point, with the atoms relaxed from where r²SCAN left them after a search in PBEsol, and corrected for its size, with r²SCAN's changes of energy in a larger supercell of 190 atoms", "program": "VASP 6.6.1, with our DFT code for the band gap and the permittivities, and pydefect 0.10.1 for the correction", "known_error": "This sort of defect wasn't checked systematically, but donors' levels deeper than 0.1 eV were 0.4 eV from measured ones on average, and anion vacancies' 0.2 eV; those tests had no larger supercell and no relaxation in the hybrid."}, "notes": ["Charges from +4 to +2 were calculated, in a supercell of 80 atoms whose images lie 10.1 Å apart. There, at one mean-value k-point, away from Γ, VASP relaxed 15 defect structures with PBEsol, and then, with r²SCAN, the best at each charge that the defect held. A relaxation stops, often at its first step in the second functional, once it is predicted to gain under 4 meV more in the first or 8 meV in the second, and that gain is counted. One that runs out of steps may have up to 50 meV left. The size correction (after Kumagai and Oba) uses a static permittivity of 20 to 26 by axis.", "Where Ti has a partly filled d or f shell, its levels are less sure, since its starting structures and spins come from semilocal functionals, and a hybrid too can misplace such a shell.", "Each charge's spin was chosen at a k-point that splits degenerate levels, and in PBEsol unless another came close there, so a higher one may be the true one. Only its likeliest places were calculated, so a lower one may have been missed. Only the nearest neighbours are listed, so longer bonds may be left out.", "The remaining notes are on the crystal's structure and ground state.", "In a wide-gap oxide of Ti, V, Nb, Ta, Mo or W, the gap in r²SCAN is typically 0 to 15% below the measured edge of absorption, by our tests."], "caution": "Some of these results are doubtful; see the notes after them.", "structure": {"cell": {"a": 5.071, "c": 13.874}, "sites": [["Zn", "6c", 0, 0, 0.1395], ["Ti", "6c", 0, 0, 0.3542], ["O", "18f", 0.0163, 0.3702, 0.9209]], "relaxed_in": "r²SCAN", "starting_structure": "a calculated one from the Materials Project"}, "values": {"host_band_gap_eV": 6.06, "stable_charges": null, "transition_levels": [{"charges": "+4/+3", "above_valence_band_eV": 3.31, "below_conduction_band_eV": 2.75}, {"charges": "+3/+2", "above_valence_band_eV": 4.07, "below_conduction_band_eV": 2.0}, {"charges": "+2/+1", "above_valence_band_eV": null, "below_conduction_band_eV": null}, {"charges": "+1/0", "above_valence_band_eV": null, "below_conduction_band_eV": null}], "capture_of_a_carrier": {"charge_before": 3, "captures": "hole", "zero_phonon_line_eV": 3.31, "relaxation_energy_eV": 1.12, "mean_phonon_energy_meV": 79, "huang_rhys_factor": 14.2, "classical_barrier_to_nonradiative_capture_eV": 1.08, "emission_peak_if_radiative_eV": 2.2, "emission_width_at_300_K_eV": 0.73}}, "ground_state": {"method": "r²SCAN", "program": "our DFT code", "energy_above_hull_meV_per_atom": 9, "magnetic_order": "none"}, "notes_on_the_results": {"notes": ["VASP then relaxed the perfect cell and three of the defect's structures in DD-RSH-CAM, on the same lattice. The perfect cell's atoms moved by up to 0.02 Å, which gained 0.37 eV, and the defect's structures were given the same moves beforehand. The valence-band top is the perfect cell's highest level, moved by r²SCAN's step from its k-point to the true top. The gap of 6.06 eV is DD-RSH-CAM's by our DFT code on r²SCAN's structure, plus the 0.15 eV by which relaxing widened it at the cell's k-point. DD-RSH-CAM's share of exact exchange falls from 100% at short range to 19% at long range, which is the inverse of the crystal's electronic permittivity, and is half way between at 0.3 Å. Where a band edge is made of d levels whose shell isn't full, DD-RSH-CAM's gap can be far too wide: by 1 to 3 eV in the monoxides from MnO to NiO (Liu et al., 2020, J. Phys.: Condens. Matter 32, 015502). In our tests it is 0.7 eV too wide in TiO₂, whose shell is empty, and in LiCoO₂, whose cobalt has no moment, it is 6.5 eV where HSE06 gives 4.2.", "With r²SCAN, VASP also relaxed the states that are stable or nearly so in a larger supercell, of 190 atoms whose images lie 13.6 Å apart, and corrected them likewise. That changed their energies by +0.12 eV at +4, +0.05 eV at +3 and +0.04 eV at +2. DD-RSH-CAM wasn't run in that cell, and its energies at those charges are given the same changes.", "As the Fermi level rises through the gap, the defect's charge seems to go from +4 to +3, then +2, then +1, then 0. (+4/+3) lies 3.31 eV above the valence-band top and 2.75 eV below the conduction-band bottom. (+3/+2) lies 4.07 eV above the valence-band top and 2.00 eV below the conduction-band bottom. (+2/+1) isn't settled: at a charge of +1, its electron might trap itself in so polar a crystal, and no distortion that would trap it was calculated. (+1/0) isn't settled: at a charge of +1, its electron might trap itself in so polar a crystal, and no distortion that would trap it was calculated. It isn't known whether the defect can turn negative.", "Counting from the valence-band top, the study from r²SCAN's energies, in HSE06's gap of 4.8 eV, has (+4/+3) at 2.72 eV; (+3/+2) at 3.06 eV; (+2/+1) not settled; (+1/0) not settled. That puts (+4/+3) 2.05 eV and (+3/+2) 1.71 eV below HSE06's conduction-band bottom. Not all of that study's levels are settled.", "At a charge of +4, it has 6 O at 1.94 Å. At a charge of +3, with one unpaired electron and 77% of the atoms' spin on one Ti, it has 6 O at 2.00 Å. At a charge of +2, it has 6 O at 2.02 Å and 2 Ti at 2.39 Å.", "The defect's own relaxation in DD-RSH-CAM gained 0.07 eV at +4, 0.02 eV at +3 and 0.03 eV at +2.", "At a charge of +3 the defect can capture a hole from the valence-band top, which frees 3.31 eV. The atoms then move, by 2.0 amu^½ Å in mass-weighted distance, and give 1.12 eV to phonons, so the emission peaks at 2.20 eV. Of that relaxation, 0.40 eV is the correction for the cell's size, mostly for the ions' polarisation beyond it. The motion and its forces are only those within the cell. By the forces that set off that motion, the phonons' mean energy is 79 meV, and so the Huang–Rhys factor is 14. That makes the band 0.70 eV wide at half its height in the cold, and 0.73 eV at 300 K. The two states' parabolas cross 1.1 eV up, which is the classical barrier to capture without light. Any error in DD-RSH-CAM's gap passes into these energies. Stiff modes rule the phonons' mean energy, so the Huang–Rhys factor is a lower bound. This isn't the light of a transition within Ti's own d or f shells, which wasn't calculated. This hybrid's light wasn't checked against measurement.", "The remaining notes are on the crystal's structure and ground state.", "Only estimates put some other structures of this formula higher, so one may still be lower. They rest partly on a stored DFT result in our DFT code's r²SCAN, and partly on structures that a learned potential relaxed, and DFT didn't."]}, "run_times": {"this_property": ["Our DFT code, r²SCAN DFPT permittivity and Born charges with their ground state (10 atoms, 98 k-points, further k-points of its own for the field's response): 6 s on 16 vCPUs (AMD EPYC).", "Our DFT code, RPA@r²SCAN dielectric matrix at one q-point with its ground state (10 atoms, 9 k-points, 924 empty bands, 150 eV screening cutoff): 10 s on 16 vCPUs (Intel Xeon).", "Our DFT code, DD-RSH-CAM single point (10 atoms, 4×4×4 k-mesh): 13 s on 16 vCPUs (Intel Xeon 6975P-C).", "Our DFT code, DD-RSH-CAM's screened stand-in single point with band energies (10 atoms, 4×4×4 k-mesh, bands at 4 k-points): 28 s on 16 vCPUs (Intel Xeon).", "Our DFT code, r²SCAN single point (10 atoms, 98 k-points): 4 s on 4 vCPUs (AMD EPYC 9R14).", "Our DFT code, HSE06 single point with band energies (10 atoms, 4×4×4 k-mesh, bands at 4 k-points): 33 s on 16 vCPUs (AMD EPYC).", "Our DFT code, r²SCAN single point with band energies (10 atoms, 6×6×6 k-mesh, bands at 4 k-points): 7 s on 4 vCPUs (AMD EPYC).", "Our DFT code, r²SCAN DFPT Γ-point phonons, permittivity and Born charges with their ground state (10 atoms, 98 k-points, further k-points of its own for the field's response): 13 s on 16 vCPUs (AMD EPYC).", "pydefect, finite-size charge corrections, 26 runs: 2 to 6 s each on 4 vCPUs, summing to 68 s.", "Its runs, timed or not, include those on the perfect crystal, and the semilocal search for the defect's structures."]}}